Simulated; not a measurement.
{"formula": "V5Se4", "space_group": "C2/m", "property": "dilute substitutional solute", "of": {"solute": "Ni"}, "method": {"name": "r²SCAN supercell, relaxed in a fixed cell and corrected for its strain", "program": "dft", "known_error": "In pure non-magnetic metals, plain r²SCAN missed 22 measured heats of solution by 0.13 eV on average and up to 0.5, 32 changes of volume by 0.6 Å³ and up to 3.8, with transition metals' the worst, and 18 bindings with a vacancy by 0.07 eV and up to 0.2, and all three heats at saturation were 0.3 to 0.7 eV too high; no compound was checked; no magnet was checked in this functional."}, "notes": ["Those differ slightly, which adds to the error of any difference between the runs, and can by itself fail a check.", "One atom of Ni took the place of one of V or Se in an antiferromagnetic supercell of 54 atoms that repeats every 9.8 Å, and the atoms were relaxed in the fixed cell. Each of five unlike sites was calculated.", "An element's sites are numbered in the order in which the structure lists them.", "The remaining notes are on the crystal's structure and ground state.", "r²SCAN can give a metal moments that are too large, or that the real one lacks, and can choose the wrong order.", "r²SCAN's large moments on V made several metals' volumes over 5% too large in our tests."], "caution": "Some of these results are doubtful; see the notes after them.", "structure": {"cell": {"a": 12.832, "b": 3.817, "c": 9.035, "beta": 131.63}, "sites": [["V", "2a", 0, 0, 0], ["V", "4i", 0.3078, 0, 0.6912], ["V", "4i", 0.4053, 0, 0.0727], ["Se", "4i", 0.0652, 0, 0.339], ["Se", "4i", 0.2628, 0, 0.1903]], "relaxed_in": "r²SCAN", "starting_structure": "a calculated one from the Materials Project"}, "values": {"replaces": "V", "site": ["V", "2a", 0, 0, 0], "heat_of_solution_from_its_element_eV": 0.98, "chemical_potential_of_the_replaced_atom_for_that_heat_from_its_element_eV": 0.0, "heat_of_solution_at_saturation_eV": 1.65, "change_of_volume_Å3_per_solute_atom": -3.8, "solute_moment_μB": 0.8}, "ground_state": {"method": "r²SCAN", "program": "dft", "energy_above_hull_meV_per_atom": 63, "magnetic_order": "antiferromagnetic"}, "notes_on_the_results": {"notes": ["Its heat of solution on V1 is 0.98 eV, counted from ferromagnetic fcc Ni (space group Fm-3m). By these energies the host lies above a mixture of other phases, and so can't grow in equilibrium. The conditions that those would set stand in for its growth, with a chemical potential, counted from the element at 0 K, of 0.00 eV for V. The heat would be 1.16 eV on V2, 1.44 eV on V3, 1.68 eV on Se1 and 1.86 eV on Se2. At saturation the heat on V1 is 1.65 eV, with chemical potentials, counted from the elements at 0 K, of −0.68 eV for Ni and 0.00 eV for V, in equilibrium with elemental V and solid V₃Ni from the Materials Project. The higher the heat at saturation, the less dissolves. The host lies 63 meV per atom above its competing phases of other formulas, and is taken as level with them for the chemical potentials, which is a convention: setting them by the host and some of those phases could move a heat by many times that much.", "With the Ni on V1, relaxing moves the nearest atoms: 8 V by between 0.09 Å inwards and 0.02 Å outwards; 4 Se by between 0.03 Å inwards and 0.09 Å outwards. The Ni stays on the site, and as nearest neighbours has 4 Se at 2.55 to 2.67 Å and 8 V at 2.59 to 2.81 Å. By the cell's stress and the host's bulk modulus, each atom of Ni would shrink the crystal by 3.8 Å³, or 21% of a mean atom's volume. The Ni has a moment of 0.85 μB. A real solute's may fluctuate or be screened, which this calculation can't show, and its size and heat depend on it. The cell has a net moment of 3.99 μB, along the solute's.", "On V2 the Ni would change the volume by −2.4 Å³, has a moment of 0.93 μB, and has 5 Se at 2.57 to 2.69 Å and 4 V at 2.68 to 2.74 Å. On V3 it would change the volume by +2.3 Å³, ends 0.59 Å off the site, has a moment of 0.11 μB, and has 4 V at 2.31 to 2.50 Å and 1 Se at 2.76 Å. On Se1 it would change the volume by −5.5 Å³, has a moment of 0.55 μB, and has 6 V at 2.50 to 2.65 Å. On Se2 it would change the volume by −6.5 Å³, has a moment of 0.26 μB, and has 6 V at 2.53 to 2.62 Å.", "No site between the atoms was calculated. Each cell was relaxed again after the Ni had been pushed 0.3 Å off its place, so that no symmetry could hold it. That lowered the cell's energy by 0.03 eV for the lone Ni on V3, and the results above are for that form. A lower form may still have been missed. Zero-point motion and the entropy of vibrations are left out.", "Only the neutral solute was calculated. The host's bands only touch or overlap slightly, so the real crystal may have a gap, and a charged solute may then cost less.", "The remaining notes are on the crystal's structure and ground state.", "The crystal's relaxation began in space group I4/m with 9 atoms in the primitive cell, and didn't keep that symmetry.", "The ground state's bands, in r²SCAN, touch or overlap only slightly, and that functional can close a real gap."]}, "run_times": {"this_property": ["Choice of a supercell: 3 s on 16 vCPUs (AMD EPYC).", "r²SCAN single point (18 atoms, 450 k-points, spin-polarised): 79 s on 16 vCPUs (AMD EPYC).", "r²SCAN single point, 19 runs (spin-polarised): from 55 s (54 atoms, 18 k-points) to 11 min (54 atoms, 150 k-points) on 16 vCPUs (AMD EPYC), summing to 75 min.", "r²SCAN relaxation in a fixed cell, 16 runs (54 atoms, 18 k-points, spin-polarised): from 59 s (5 steps) to 4.3 min (6 steps) on 16 vCPUs, summing to 44 min.", "r²SCAN single point (54 atoms, 18 k-points, spin-polarised): 4.3 min on 16 vCPUs (AMD EPYC).", "Together these used 33 vCPU-hours.", "Its runs, timed or not, include those on the perfect crystal, but not any shared ones behind its elements' energies and its competing phases."]}}